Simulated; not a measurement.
{"series": "β-Hydride elimination from vinyl in In(vinyl)Z2, in the gas", "what_changes": "the ligand Z, which stays", "about": "These values are gathered from the members' own records, and the series may have further members that aren't given here. A pair of members is compared in the methods that have both. The methods disagree on it if two put it in opposite orders, each by more than any stated margin, and it's otherwise too close to tell if one is within that margin. Signs are counted likewise. A percentage is null where the mean size is within the margin. Agreement between methods doesn't show that they're right.", "quantities": [{"quantity": "the reaction's enthalpy at 298 K, in kJ/mol", "methods_and_checks": ["Single points, in Gaussian bases, on PBE0-D3(BJ) structures, with shared vibrational and spin–orbit terms. CCSD(T) is in a triple-zeta basis, with MP2's correction to quadruple zeta. A member may never have been made. The check that follows covers only the members that are marked as within it. On 16 measured enthalpies of reductive elimination (of H2, CH4, SiH4 or a halogen, mostly from groups 13 and 14), ωB97M-V is off by a mean of 11 kJ/mol (3.7%), and passes the marks that were set beforehand."], "members": [{"member": "InH2(vinyl) (Z = H)", "ωB97M-V": 157.4, "PBE0-D3(BJ)": 176.4, "r²SCAN-D4": 167.7, "ωB97M(2)": 155.6, "CCSD(T)": 155.2}, {"member": "InMe2(vinyl) (Z = Me)", "ωB97M-V": 157.4, "PBE0-D3(BJ)": 176.1, "r²SCAN-D4": 166.9, "ωB97M(2)": 155.7, "CCSD(T)": 155.7}, {"member": "In(vinyl)3 (Z = vinyl, vinyl)", "ωB97M-V": 154.8, "PBE0-D3(BJ)": 173.8, "r²SCAN-D4": 164.4, "ωB97M(2)": 153.1, "CCSD(T)": 153.4}, {"member": "In(vinyl)Cl2 (Z = Cl)", "ωB97M-V": 161.7, "PBE0-D3(BJ)": 181.7, "r²SCAN-D4": 172.8, "ωB97M(2)": 160.5, "CCSD(T)": 160.2}], "agreement": {"margin": 4.0, "all methods": {"on_each_member's_sign": {"agree": 4, "disagree": 0}, "on_each_pair's_order": {"agree": 3, "disagree": 0, "too_close_to_tell": 3}}, "PBE0-D3(BJ) against ωB97M-V": {"on_each_member's_sign": {"agree": 4, "disagree": 0}, "on_each_pair's_order": {"agree": 3, "disagree": 0, "too_close_to_tell": 3}, "mean_difference": 19.2, "mean_absolute_difference_as_percent_of_the_mean_size": 12.1, "mean_absolute_difference_in_changes_between_members_as_percent_of_their_mean_size": null}, "r²SCAN-D4 against ωB97M-V": {"on_each_member's_sign": {"agree": 4, "disagree": 0}, "on_each_pair's_order": {"agree": 3, "disagree": 0, "too_close_to_tell": 3}, "mean_difference": 10.1, "mean_absolute_difference_as_percent_of_the_mean_size": 6.4, "mean_absolute_difference_in_changes_between_members_as_percent_of_their_mean_size": null}, "ωB97M(2) against ωB97M-V": {"on_each_member's_sign": {"agree": 4, "disagree": 0}, "on_each_pair's_order": {"agree": 3, "disagree": 0, "too_close_to_tell": 3}, "mean_difference": -1.6, "mean_absolute_difference_as_percent_of_the_mean_size": 1.0, "mean_absolute_difference_in_changes_between_members_as_percent_of_their_mean_size": null}, "CCSD(T) against ωB97M-V": {"on_each_member's_sign": {"agree": 4, "disagree": 0}, "on_each_pair's_order": {"agree": 3, "disagree": 0, "too_close_to_tell": 3}, "mean_difference": -1.7, "mean_absolute_difference_as_percent_of_the_mean_size": 1.1, "mean_absolute_difference_in_changes_between_members_as_percent_of_their_mean_size": null}}}, {"quantity": "the saddle point's enthalpy over the separate reactants at 298 K, in kJ/mol", "methods_and_checks": ["Single points, in Gaussian bases, on PBE0-D3(BJ) structures, with shared vibrational and spin–orbit terms. CCSD(T) is in a triple-zeta basis, with MP2's correction to quadruple zeta. A member may never have been made. The check that follows covers only the members that are marked as within it. A check on 9 measured activation energies (of β-hydride elimination from alkyls of B, Al and Ga, and of the decay of SiH4, Si2H6 and GeH4) missed its marks, as only 5 gave a saddle in PBE0. With ωB97M-V added for such saddles, 9 of the same cases give one, and ωB97M-V is off by a mean of 10 kJ/mol (6.3%), and most on Si2H6, whose saddle lies under its products. Its changes between like molecules are 83% off, and too few are clear for a verdict."], "members": [{"member": "InH2(vinyl) (Z = H)", "ωB97M-V": 210.0, "PBE0-D3(BJ)": 211.7, "r²SCAN-D4": 197.1, "ωB97M(2)": 210.6, "CCSD(T)": 211.1}, {"member": "InMe2(vinyl) (Z = Me)", "ωB97M-V": 213.9, "PBE0-D3(BJ)": 215.6, "r²SCAN-D4": 200.1, "ωB97M(2)": 214.0, "CCSD(T)": 214.3}, {"member": "In(vinyl)3 (Z = vinyl, vinyl)", "ωB97M-V": 223.0, "PBE0-D3(BJ)": 224.7, "r²SCAN-D4": 209.2, "ωB97M(2)": 224.2, "CCSD(T)": 224.3}, {"member": "In(vinyl)Cl2 (Z = Cl)", "ωB97M-V": 254.3, "PBE0-D3(BJ)": 259.5, "r²SCAN-D4": 248.1, "ωB97M(2)": 256.4, "CCSD(T)": 259.0}], "agreement": {"margin": 4.0, "all methods": {"on_each_member's_sign": {"agree": 4, "disagree": 0}, "on_each_pair's_order": {"agree": 5, "disagree": 0, "too_close_to_tell": 1}}, "PBE0-D3(BJ) against ωB97M-V": {"on_each_member's_sign": {"agree": 4, "disagree": 0}, "on_each_pair's_order": {"agree": 5, "disagree": 0, "too_close_to_tell": 1}, "mean_difference": 2.57, "mean_absolute_difference_as_percent_of_the_mean_size": 1.1, "mean_absolute_difference_in_changes_between_members_as_percent_of_their_mean_size": 7.4}, "r²SCAN-D4 against ωB97M-V": {"on_each_member's_sign": {"agree": 4, "disagree": 0}, "on_each_pair's_order": {"agree": 5, "disagree": 0, "too_close_to_tell": 1}, "mean_difference": -11.7, "mean_absolute_difference_as_percent_of_the_mean_size": 5.2, "mean_absolute_difference_in_changes_between_members_as_percent_of_their_mean_size": 16.7}, "ωB97M(2) against ωB97M-V": {"on_each_member's_sign": {"agree": 4, "disagree": 0}, "on_each_pair's_order": {"agree": 5, "disagree": 0, "too_close_to_tell": 1}, "mean_difference": 1.0, "mean_absolute_difference_as_percent_of_the_mean_size": 0.4, "mean_absolute_difference_in_changes_between_members_as_percent_of_their_mean_size": 4.6}, "CCSD(T) against ωB97M-V": {"on_each_member's_sign": {"agree": 4, "disagree": 0}, "on_each_pair's_order": {"agree": 5, "disagree": 0, "too_close_to_tell": 1}, "mean_difference": 1.88, "mean_absolute_difference_as_percent_of_the_mean_size": 0.8, "mean_absolute_difference_in_changes_between_members_as_percent_of_their_mean_size": 9.2}}}]}